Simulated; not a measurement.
{"formula": "Na2NiCoF8", "space_group": "Cmmm", "property": "effective masses", "method": {"name": "r²SCAN+U without spin–orbit coupling or phonons, as the bare bands' conductivity masses, averaged over each edge's carriers at 300 K", "program": "The DFT code and BoltzTraP2 26.3.1"}, "notes": ["A carrier's mass is the harmonic mean over directions.", "The distance to the next band is the least at one k-point, among the states within 0.1 eV of the edge.", "The masses are averaged over magnetic domains.", "The moments are held in their order, which a real crystal may have lost at 300 K. Another order, even of nearly the same energy, can halve or double a heavy mass.", "Values are capped at 50 mₑ. A heavier mass is only rough, and the interpolation's noise can make it far too light.", "These masses can depend strongly on the U, and with the same U two codes differed by a quarter in one of our tests. Real carriers in such a crystal may hop as small polarons, which are left out.", "The remaining notes are on the crystal's structure and ground state.", "In our tests on five chlorides and bromides, the gap in r²SCAN with a U was up to 1.5 eV too narrow. We have tested no fluoride, whose gap may be several eV too narrow.", "r²SCAN+U can choose the wrong magnetic order, or give one to a crystal that really has none."], "caution": "Some of these results are doubtful; see the notes after them.", "values": {"electron_mass_mₑ": "over 50", "electron_masses_by_direction_mₑ": {"along a": "over 50", "along b": "over 50", "along c": "over 50"}, "electron_density_of_states_mass_mₑ": 18, "effective_density_of_conduction_states_at_300_K_per_cm3": 1.9e+21, "distance_to_the_next_conduction_band_of_its_spin_eV": 0.68, "hole_mass_mₑ": 12, "hole_masses_by_direction_mₑ": {"along c": 4.1, "along b": "over 50", "along a": "over 50"}, "hole_density_of_states_mass_mₑ": 16, "effective_density_of_valence_states_at_300_K_per_cm3": 1.6e+21, "distance_to_the_next_valence_band_of_its_spin_eV": 0.06}, "structure": {"cell": {"a": 6.783, "b": 7.053, "c": 6.151}, "sites": [["Na", "4k", 0, 0, 0.247], ["Ni", "2b", 0.5, 0, 0], ["Co", "2c", 0.5, 0, 0.5], ["F", "4g", 0.2393, 0, 0], ["F", "4h", 0.2325, 0, 0.5], ["F", "8n", 0, 0.3241, 0.2454]], "relaxed_in": "r²SCAN+U (U = 2.4 eV on Ni and 2.3 eV on Co)", "starting_structure": "a calculated one from the Alexandria database"}, "ground_state": {"method": "r²SCAN+U", "program": "dft", "energy_above_hull_meV_per_atom": 27, "magnetic_order": "antiferromagnetic", "kind_of_order_is_decided_in_this_method": false}, "notes_on_the_results": {"notes": ["Electrons: 63 mₑ along a, 63 along b and 72 along c, with a harmonic mean of 66. Their density-of-states mass, with all bands and valleys, is 18.1 mₑ. At the edge's own wavevector, the next band of its spin lies 0.74 eV higher. Among the states within 0.1 eV of the edge, that vertical distance falls to about 0.68 eV.", "Holes: 4.10 mₑ along c, 250 along b and 280 along a, with a harmonic mean of 11.9. Their density-of-states mass, with all bands and valleys, is 16.0 mₑ. At the edge's own wavevector, the next band of its spin lies 0.10 eV lower. Among the states within 0.1 eV of the edge, that vertical distance falls to about 0.06 eV.", "The gap of these bands, 1.77 eV, is well under HSE06's, 3.56, but HSE06 can overstate the gaps of such compounds, so either may be the nearer.", "The magnetic cell is twice as large as the crystal's primitive cell. That folds the bands, so the next band can be the same one, brought from another wavevector.", "The remaining notes are on the crystal's structure and ground state.", "The magnetic order is undecided, since the lowest states are too close to rank with confidence.", "The gap depends on the order: in r²SCAN+U and on the same k-points, another state, with a net moment of 3.0 μB per formula unit, has a gap that is 0.13 eV narrower."], "on_the_method": {"known_error": "We have no test on magnets or on bands as narrow as its electrons' and holes', whose masses depend strongly on the functional and the U, and whose real carriers often hop as small polarons."}}, "run_times": {"this_property": ["r²SCAN+U single point with band energies, 5 runs (24 atoms, 128 k-points, spin-polarised): from 10 s (bands at 1 k-point) to 59 s (bands at 320 k-points) on 16 vCPUs (AMD EPYC), summing to 2.8 min.", "BoltzTraP2, band interpolation and Boltzmann transport (24 atoms, 10 bands, 287 irreducible k-points): 6 s on 4 vCPUs (AMD EPYC).", "Together these used 46 vCPU-minutes."]}}